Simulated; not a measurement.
{"series": "Permittivity and gap: rutile TiO₂, as a (111) film clamped to the lattice of an electrode", "what_changes": "the electrode", "about": "These values are gathered from the members' own records, and the series may have further members that aren't given here. A pair of members is compared in the methods that have both. The methods disagree on it if two put it in opposite orders, each by more than any stated margin, and it's otherwise too close to tell if one is within that margin. Signs are counted likewise. A percentage is null where the mean size is within the margin. Agreement between methods doesn't show that they're right.", "quantities": [{"quantity": "1000 over the static permittivity normal to the film", "methods_and_checks": ["DFT in VASP at 0 K, in small ordered cells, from structures that the learned potential PET-MAD proposed. Each functional has its own relaxations. A ferroelectric cell's permittivity is that of one frozen domain. So a dopant or strain that makes it more polar can lower it here, and yet raise it at room temperature, by bringing the Curie point nearer. No such permittivity has a check against measurements. Of the checks against measurements that bear on such cells, r²SCAN+rVV10 passed 1 and missed 3, as the members' records say. Undoped rutile TiO₂ is much too soft here. Its permittivity in r²SCAN+rVV10 is about 270 along a and 440 along c, against a measured 90 and 167 at room temperature, and 115 and 251 at 4 K (Samara and Peercy). So it probably turns polar too readily with strain or dopants. In PBEsol even the stress-free crystal distorts, by its vibration at (½, ½, ¼), which the real one doesn't."], "members": [{"member": "IrO₂", "note": "By formal charges, its ions' shifts give a polarisation in µC/cm² of 0 in r²SCAN+rVV10, 1.5 in PBEsol and 0.6 in the LDA. In the LDA a direction is too flat to resolve, so the value may be as low as 0. Its own record lists a doubt.", "PBEsol": 1.8, "LDA": 3.1}, {"member": "MoO₂", "PBEsol": 8.0, "LDA": 9.8}, {"member": "RhO₂", "note": "In PBEsol a direction is too flat to resolve, so the value may be as low as 0. Its own record lists a doubt.", "PBEsol": 2.1, "LDA": 3.4}, {"member": "RuO₂", "note": "In PBEsol a direction is too flat to resolve, so the value may be as low as 0. Its own record lists a doubt.", "PBEsol": 2.0, "LDA": 3.4}, {"member": "SnO₂", "note": "By formal charges, its ions' shifts give a polarisation in µC/cm² of 27.5 in r²SCAN+rVV10, 31 in PBEsol and 28 in the LDA. Its own record lists a doubt.", "PBEsol": 8.9, "LDA": 6.9}, {"member": "WO₂", "PBEsol": 9.1, "LDA": 11.2}]}, {"quantity": "1000 over the mean static permittivity", "methods_and_checks": ["DFT in VASP at 0 K, in small ordered cells, from structures that the learned potential PET-MAD proposed. Each functional has its own relaxations. A ferroelectric cell's permittivity is that of one frozen domain. So a dopant or strain that makes it more polar can lower it here, and yet raise it at room temperature, by bringing the Curie point nearer. No such permittivity has a check against measurements. Of the checks against measurements that bear on such cells, r²SCAN+rVV10 passed 1 and missed 3, as the members' records say. Undoped rutile TiO₂ is much too soft here. Its permittivity in r²SCAN+rVV10 is about 270 along a and 440 along c, against a measured 90 and 167 at room temperature, and 115 and 251 at 4 K (Samara and Peercy). So it probably turns polar too readily with strain or dopants. In PBEsol even the stress-free crystal distorts, by its vibration at (½, ½, ¼), which the real one doesn't."], "members": [{"member": "IrO₂", "note": "By formal charges, its ions' shifts give a polarisation in µC/cm² of 0 in r²SCAN+rVV10, 1.5 in PBEsol and 0.6 in the LDA. In the LDA a direction is too flat to resolve, so the value may be as low as 0. Its own record lists a doubt.", "PBEsol": 1.8, "LDA": 2.2}, {"member": "MoO₂", "PBEsol": 9.0, "LDA": 10.9}, {"member": "RhO₂", "note": "In PBEsol a direction is too flat to resolve, so the value may be as low as 0. Its own record lists a doubt.", "PBEsol": 2.9, "LDA": 4.2}, {"member": "RuO₂", "note": "In PBEsol a direction is too flat to resolve, so the value may be as low as 0. Its own record lists a doubt.", "PBEsol": 2.7, "LDA": 4.0}, {"member": "SnO₂", "note": "By formal charges, its ions' shifts give a polarisation in µC/cm² of 27.5 in r²SCAN+rVV10, 31 in PBEsol and 28 in the LDA. Its own record lists a doubt.", "PBEsol": 11.2, "LDA": 9.1}, {"member": "WO₂", "PBEsol": 9.5, "LDA": 11.8}]}, {"quantity": "the permittivity between fields of ±1 MV/cm normal to the film", "methods_and_checks": ["DFT in VASP at 0 K, in small ordered cells, from structures that the learned potential PET-MAD proposed. Each functional has its own relaxations. Of the checks against measurements that bear on such cells, r²SCAN+rVV10 passed none and missed 1, as the members' records say."], "members": [{"member": "IrO₂", "note": "Its own record lists a doubt.", "PBEsol": 246.0, "LDA": 214.0}, {"member": "MoO₂", "PBEsol": 122.0, "LDA": 101.0}, {"member": "RhO₂", "note": "Its own record lists a doubt.", "PBEsol": 397.0, "LDA": 312.0}, {"member": "RuO₂", "note": "Its own record lists a doubt.", "PBEsol": 402.0, "LDA": 316.0}, {"member": "SnO₂", "note": "Its own record lists a doubt.", "PBEsol": 118.0, "LDA": 151.0}, {"member": "WO₂", "PBEsol": 107.0, "LDA": 88.7}], "agreement": {"margin": 9.5, "all methods": {"on_each_member's_sign": {"agree": 6, "disagree": 0}, "on_each_pair's_order": {"agree": 13, "disagree": 0, "too_close_to_tell": 2}}}}, {"quantity": "the gap, in eV", "methods_and_checks": ["DFT in VASP at 0 K, in small ordered cells, from structures that the learned potential PET-MAD proposed. Each functional has its own relaxations, but for the hybrids and any G₀W₀, which are on the r²SCAN+rVV10 structures. Of the checks against measurements that bear on such cells, HSE06 passed 1 and missed none, as the members' records say."], "members": [{"member": "IrO₂", "note": "Its own record lists a doubt.", "PBEsol": 1.92, "LDA": 1.87, "HSE06": 3.47, "dielectric-dependent hybrid": 3.1}, {"member": "MoO₂", "PBEsol": 2.07, "LDA": 2.04, "HSE06": 3.62, "dielectric-dependent hybrid": 3.36}, {"member": "RhO₂", "note": "Its own record lists a doubt.", "PBEsol": 1.9, "LDA": 1.86, "HSE06": 3.46, "dielectric-dependent hybrid": 3.07}, {"member": "RuO₂", "note": "Its own record lists a doubt.", "PBEsol": 1.91, "LDA": 1.86, "HSE06": 3.47, "dielectric-dependent hybrid": 3.08}, {"member": "SnO₂", "note": "Its own record lists a doubt.", "PBEsol": 2.26, "LDA": 2.15, "HSE06": 3.71, "dielectric-dependent hybrid": 3.46}, {"member": "WO₂", "PBEsol": 2.11, "LDA": 2.08, "HSE06": 3.65, "dielectric-dependent hybrid": 3.42}], "agreement": {"margin": 0.02, "all methods": {"on_each_member's_sign": {"agree": 6, "disagree": 0}, "on_each_pair's_order": {"agree": 12, "disagree": 0, "too_close_to_tell": 3}}}}]}